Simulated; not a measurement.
{"what": "The passage of one In atom through monolayer 1T-HfS₂ with one S vacancy in the upper face.", "series": ["Metals through monolayer 1T-HfS₂ with one S vacancy in the upper face (the metal changes)", "In through openings in monolayer 1T-HfS₂ (the opening changes)", "In through sheets with one chalcogen vacancy in the upper face (the sheet changes)"], "method": "Plane-wave PAW DFT in our DFT code, with a smooth cutoff about 360 eV, Gaussian smearing of 0.01 eV, a dipole correction and a search for lower electronic states at each minimum and top. Structures, and every value that names no other method, are from r²SCAN+rVV10 on Γ alone, at its own lattice constant. The values of HSE06+rVV10, rev-vdW-DF2, RPBE are single points at those structures, and not their own minima or saddles. HSE06's rVV10 has our DFT code's own fitted damping. RPBE has no dispersion. Each value under energies includes the change that r²SCAN+rVV10 gave on a Γ-centred 3×3 k-mesh. The periodic cell is neutral, with one guest, and the sheet free-standing, with no substrate, metal film or field. Energies are static, with no zero-point or thermal terms, and with collinear spin and no spin–orbit coupling.", "search": "The learned potential PET-MAD-S 1.6 proposed the structures: it dropped the atom on up to ten spots of each face (or of one, where they're alike) and put it at 16 random places in the sheet, all within 2.7 Å of the defect's middle, and relaxed 15 ways through, of which 3 had their minima relaxed in DFT. The minima and tops given here were then relaxed in r²SCAN+rVV10, with every atom free and the cell fixed, the tops by a climbing elastic band. The atom was also dropped into the widest channel in r²SCAN+rVV10 itself. The path is the lowest over all those hops, which may be joined through copies by symmetry. Hops that looked far lower than the highest weren't climbed. No path was tried on which the atom stays behind in place of one of the sheet's, so a lower route may exist.", "lab_check": "The barriers are unchecked, as we found no measured one for a metal's passage through a known opening. Against related measurements, mostly on supported sheets or bulk crystals, r²SCAN+rVV10 missed two of our marks. Taking a top under the free atom's energy plus 0.3 eV as passable, it gave 4 of 5 reported outcomes (3 of them inferred with DFT's help), but not the only one that was blocked, Au at bilayer silica. For K on graphene it gave a binding 46% (0.46 eV) stronger, and a height just over 7% lower, than those on graphite, against marks of 25% and 7%. It met our marks on 6 bond lengths in graphene's holes (1.2% off on average; 4 are EXAFS fits of N-doped carbon powders) and on adatoms' sites and magnetism (5 of 6 right, but not Co's site).", "known_errors": "The search can miss a lower path or minimum. A second one, with other random starts and twice the effort, moved 5 of 58 random cases' barriers by over 0.1 eV: one down by 0.4 eV (53%), and four up by 8 to 14%. Another learned potential led DFT to a barrier over 0.1 eV lower in 2 of 27 (by 4 to 5%), and to such a deeper minimum in 1 of 28 (by 7% of its binding). Cells about twice as large moved 10 barriers by 0.05 eV on average (1.5% of their mean, but 45% of the smallest), and their binding energies by up to 7%, though the cases that depend most on the k-mesh weren't among them. In 4 cases VASP, on the same structures, differed by up to 0.02 eV in the barrier (at most 8%) and up to 0.13 eV in the binding energy (29% of that one).", "definitions": "A minimum counts if the guest has pulled none of the sheet's atoms from its place and lies within 3.5 Å of the defect's axis, or else only where no other was found. A landing is the lowest such one that an atom dropped from that side relaxed into, which can lie within the sheet, or at which the proposed paths stopped at over 1.9 Å from the middle on that side, if the way from there has the same top. A barrier is the path's top over that landing, so it leaves out the energy to get away again afterwards. The binding energy is the free atom's and the empty sheet's, less that of the deepest minimum that counts, which needn't lie on the path. A height is over the sheet's middle plane, as that lies about the atom. The solid metal is tetragonal In.", "empty_sheet": {"cell": "Hf16S31", "unstrained_lattice_constant_A": 3.633, "faces_are_alike": false, "widest_straight_channel_radius_to_the_nuclei_A": 2.03, "cell_moment_muB": {"r²SCAN+rVV10": 0.0, "HSE06+rVV10": 0.0, "rev-vdW-DF2": 0.0, "RPBE": 0.0}, "highest_filled_and_lowest_empty_level_from_the_upper_vacuum_eV": {"r²SCAN+rVV10": [-5.13, -4.97], "HSE06+rVV10": [-5.17, -4.81]}, "about": "This is the lowest form that was found from starts near the plain cut. One whose atoms have hopped to other sites could be lower.", "largest_move_as_the_opening_relaxed_A": 0.41}, "free_atom_moment_muB": {"r²SCAN+rVV10": 1.0, "HSE06+rVV10": 1.0, "rev-vdW-DF2": 1.0, "RPBE": 1.0}, "energies": {"barrier_from_above_eV": {"r²SCAN+rVV10": 3.88, "HSE06+rVV10": 3.95, "rev-vdW-DF2": 3.73, "RPBE": 3.8}, "barrier_from_below_eV": {"r²SCAN+rVV10": 3.44, "HSE06+rVV10": 3.35, "rev-vdW-DF2": 3.49, "RPBE": 3.58}, "binding_energy_eV": {"r²SCAN+rVV10": 2.44, "HSE06+rVV10": 2.56, "rev-vdW-DF2": 2.3, "RPBE": 1.75}, "top_over_the_free_atom_eV": {"r²SCAN+rVV10": 1.44, "HSE06+rVV10": 1.39, "rev-vdW-DF2": 1.43, "RPBE": 2.04}, "deepest_minimum_over_the_solid_metal_eV": {"r²SCAN+rVV10": 0.21}, "top_over_the_solid_metal_eV": {"r²SCAN+rVV10": 4.09}, "deepest_minimum_over_an_adatom_on_the_perfect_sheet_eV": {"r²SCAN+rVV10": -0.2, "HSE06+rVV10": -0.35, "rev-vdW-DF2": -0.01, "RPBE": 0.01}, "top_over_an_adatom_on_the_perfect_sheet_eV": {"r²SCAN+rVV10": 3.68, "HSE06+rVV10": 3.6, "rev-vdW-DF2": 3.72, "RPBE": 3.81}}, "agreement": {"barrier_from_above": "The 4 functionals span 0.22 eV (6% of r²SCAN+rVV10's value), and agree on the sign.", "binding_energy": "The 4 functionals span 0.81 eV (33% of r²SCAN+rVV10's value), and agree on the sign.", "top_over_the_free_atom": "The 4 functionals span 0.65 eV (45% of r²SCAN+rVV10's value), and agree on the sign."}, "rates": {"about": "log₁₀ of the passages a second of an atom at the upper landing, by Arrhenius's law with an assumed, and not calculated, attempt frequency of 10¹³ per second. It leaves out getting away on the far side, and the atom's leaving by easier ways.", "at_100_C": {"r²SCAN+rVV10": -39.4, "HSE06+rVV10": -40.3, "rev-vdW-DF2": -37.4, "RPBE": -38.3, "spread_in_decades": 3.0}, "at_400_C": {"r²SCAN+rVV10": -16.0, "HSE06+rVV10": -16.6, "rev-vdW-DF2": -14.9, "RPBE": -15.5, "spread_in_decades": 1.6}}, "landing_from_above": {"height_A": 2.81, "nearest_neighbours_A": {"S": [3.02, 3.03], "Hf": [3.54, 3.54]}, "guest_hirshfeld_moment_muB": 0.01, "guest_bader_charge_e": 0.31, "largest_move_of_a_sheet_atom_A": 0.27, "cell_moment_muB": {"r²SCAN+rVV10": 1.0, "HSE06+rVV10": 1.0, "rev-vdW-DF2": 1.0, "RPBE": 1.0}, "about_the_moments": "On the finer k-mesh r²SCAN+rVV10 gives the cell 0.46 μB, so these moments, and the splitting of any levels, come partly from the coarser one.", "highest_filled_and_lowest_empty_level_from_the_upper_vacuum_eV": {"r²SCAN+rVV10": [-5.0, -4.91], "HSE06+rVV10": [-5.03, -4.76]}}, "landing_from_below": {"height_A": -3.42, "nearest_neighbours_A": {"S": [2.88, 2.9, 2.91]}, "guest_hirshfeld_moment_muB": 0.0, "guest_bader_charge_e": 0.73, "largest_move_of_a_sheet_atom_A": 0.1, "cell_moment_muB": {"r²SCAN+rVV10": 1.0, "HSE06+rVV10": 1.0, "rev-vdW-DF2": 1.0, "RPBE": 1.0}, "highest_filled_and_lowest_empty_level_from_the_upper_vacuum_eV": {"r²SCAN+rVV10": [-5.09, -5.01], "HSE06+rVV10": [-5.12, -4.86]}}, "top_of_the_path": {"height_A": -1.37, "nearest_neighbours_A": {"S": [2.41, 2.51], "Hf": [2.72, 3.04, 3.36]}, "guest_hirshfeld_moment_muB": 0.02, "guest_bader_charge_e": 0.39, "sheet_bonds_opened": ["Hf–S from 2.51 to 4.42 Å", "Hf–S from 2.51 to 3.54 Å"], "largest_move_of_a_sheet_atom_A": 1.21, "cell_moment_muB": {"r²SCAN+rVV10": 1.0, "HSE06+rVV10": 1.0, "rev-vdW-DF2": 1.0, "RPBE": 1.0}, "about_the_moments": "On the finer k-mesh r²SCAN+rVV10 gives the cell 0.78 μB, so these moments, and the splitting of any levels, come partly from the coarser one.", "highest_filled_and_lowest_empty_level_from_the_upper_vacuum_eV": {"r²SCAN+rVV10": [-5.08, -4.94], "HSE06+rVV10": [-5.12, -4.79]}, "energy_of_bending_the_sheet_alone_eV": 4.01}, "path": {"about": "From above to below, in r²SCAN+rVV10, without the finer mesh. Energies count from the landing from above, and the images' include the smearing's entropy.", "steps": [{"minimum_eV": 0.0, "height_A": 2.81, "nearest_neighbours_A": {"S": [3.02, 3.03], "Hf": [3.54, 3.54]}}, {"hop": "climbed", "top_eV": 2.83, "images_height_A": [2.81, 2.78, 2.76, 2.35, 1.69, 1.24, 1.09, 0.74, 0.24], "images_eV": [0.0, 0.04, 0.03, 0.36, 1.36, 2.41, 2.83, 2.53, 2.35], "images_cell_moment_muB": [1.0, 1.0, 1.0, 1.0, 1.0, 1.0, 3.0, 1.0, 1.0]}, {"minimum_eV": 2.35, "height_A": 0.24, "nearest_neighbours_A": {"S": [2.66, 2.66], "Hf": [3.04, 3.2, 3.2]}}, {"hop": "climbed", "top_eV": 3.67, "images_height_A": [0.24, -0.43, -0.81, -1.37, -1.85, -2.82, -3.48, -3.55, -3.42], "images_eV": [2.35, 2.72, 3.28, 3.67, 3.3, 2.37, 1.03, 0.37, 0.26], "images_cell_moment_muB": [1.0, 1.0, 1.0, 1.0, 1.0, 3.0, 1.0, 1.0, 1.0]}, {"minimum_eV": 0.26, "height_A": -3.42, "nearest_neighbours_A": {"S": [2.88, 2.9, 2.91]}}], "crosses_this_far_from_the_axis_A": 1.2, "higher_paths_tops_eV": [3.89, 3.89]}, "structures": {"about": "Cartesian positions in Å, from r²SCAN+rVV10, of the guest and of 24 of the sheet's atoms about its way.", "cell": [[14.533, 0.0, 0.0], [-7.267, 12.586, 0.0], [0.0, 0.0, 17.0]], "empty": ["Hf -2.09 1.21 -0.27", "S -1.76 -1.01 -1.39", "Hf -3.67 4.26 0.06", "S -1.82 3.06 1.38", "S -3.79 2.19 -1.58", "Hf 0.00 -2.41 -0.27", "S 1.74 -3.10 1.38", "S 0.00 -4.37 -1.58", "Hf 2.09 1.21 -0.27", "S 3.56 0.04 1.38", "S 1.76 -1.01 -1.39", "Hf 0.00 4.20 0.01", "S 1.82 3.06 1.38", "S 0.00 2.03 -1.39", "S -1.83 5.25 -1.41", "Hf 3.64 -2.10 0.01", "S 3.79 2.19 -1.58", "Hf -5.52 1.04 0.06", "S -3.56 0.04 1.38", "S -5.46 -1.04 -1.41", "Hf -1.86 -5.30 0.06", "Hf -3.64 -2.10 0.01", "S -1.74 -3.10 1.38", "S -3.63 -4.21 -1.41"], "landing_from_above": ["In -0.76 -0.43 2.61", "Hf -1.91 1.10 -0.37", "S -1.87 -1.08 -1.63", "Hf -3.65 4.21 0.06", "S -1.78 2.99 1.34", "S -3.76 2.16 -1.52", "Hf 0.00 -2.20 -0.37", "S 1.70 -3.03 1.35", "S -0.01 -4.34 -1.52", "Hf 1.93 1.12 -0.21", "S 3.51 0.01 1.42", "S 1.85 -1.03 -1.53", "Hf 0.00 4.21 -0.01", "S 1.76 3.04 1.41", "S 0.04 2.12 -1.53", "S -1.84 5.24 -1.40", "Hf 3.64 -2.10 0.00", "S 3.73 2.15 -1.44", "Hf -5.47 1.05 0.07", "S -3.47 0.01 1.35", "S -5.48 -1.02 -1.41", "Hf -1.83 -5.26 0.07", "Hf -3.64 -2.10 -0.07", "S -1.73 -3.01 1.35", "S -3.62 -4.24 -1.41"], "landing_from_below": ["In -0.03 -0.01 -3.47", "Hf -2.11 1.23 -0.17", "S -1.73 -1.00 -1.37", "Hf -3.68 4.27 0.05", "S -1.80 3.09 1.41", "S -3.76 2.17 -1.56", "Hf 0.01 -2.44 -0.17", "S 1.78 -3.10 1.41", "S 0.00 -4.34 -1.56", "Hf 2.11 1.21 -0.19", "S 3.58 0.02 1.40", "S 1.73 -1.00 -1.38", "Hf 0.00 4.26 0.02", "S 1.81 3.08 1.39", "S 0.00 2.00 -1.37", "S -1.83 5.24 -1.43", "Hf 3.68 -2.13 0.02", "S 3.76 2.17 -1.57", "Hf -5.53 1.05 0.06", "S -3.57 0.02 1.40", "S -5.45 -1.04 -1.43", "Hf -1.86 -5.31 0.06", "Hf -3.70 -2.13 0.02", "S -1.77 -3.11 1.39", "S -3.62 -4.20 -1.43"], "top_of_the_path": ["In -0.99 0.22 -1.44", "Hf -2.14 1.38 0.74", "S -1.87 -1.88 -2.23", "Hf -3.66 4.32 0.22", "S -1.73 3.49 1.78", "S -3.54 2.11 -1.12", "Hf -0.01 -2.49 -0.48", "S 1.71 -3.03 1.25", "S 0.03 -4.59 -1.62", "Hf 2.01 1.24 -0.34", "S 3.49 0.02 1.28", "S 1.72 -0.98 -1.62", "Hf 0.03 4.28 0.00", "S 1.76 3.00 1.39", "S 0.20 2.41 -1.70", "S -1.88 5.24 -1.36", "Hf 3.63 -2.09 -0.14", "S 3.80 2.22 -1.55", "Hf -5.50 1.08 0.16", "S -3.70 -0.19 1.58", "S -5.43 -0.93 -1.46", "Hf -1.83 -5.35 0.02", "Hf -3.60 -2.18 -0.27", "S -1.74 -3.05 1.21", "S -3.67 -4.35 -1.47"]}, "run_times": ["relaxation with r²SCAN+rVV10 in our DFT code (3 atoms): 8 s on 8 vCPUs (AMD EPYC).", "starting structures, relaxed by the learned potential PET-MAD-S 1.6 (47 atoms): 39 s on 4 vCPUs (AMD EPYC).", "r²SCAN+rVV10 relaxations in our DFT code, with searches for lower electronic states, 24 runs (47 to 48 atoms): 51 to 264 s each on 16 vCPUs (AMD EPYC, AMD EPYC 9755, Intel Xeon).", "a search for resting places and paths, by the learned potential PET-MAD-S 1.6 (48 atoms): 516 s on 8 vCPUs (AMD EPYC).", "r²SCAN+rVV10 climbing elastic band in our DFT code, with a search for lower electronic states at its top, 4 runs (48 atoms): 931 to 1,992 s each on 16 vCPUs (Intel Xeon).", "single points in our DFT code, with searches for lower electronic states, by r²SCAN+rVV10, rev-vdW-DF2, RPBE, 5 runs (1 to 48 atoms): 186 to 2,413 s each on 16 vCPUs (AMD EPYC, Intel Xeon).", "HSE06+rVV10 single point in our DFT code, started from r²SCAN+rVV10's, with searches for lower electronic states, 3 runs (48 atoms): 24 to 41 s each on one H100.", "single points in our DFT code, with searches for lower electronic states, by r²SCAN+rVV10 (47 atoms): 68 s on 16 vCPUs (AMD EPYC).", "HSE06+rVV10 single point in our DFT code, started from r²SCAN+rVV10's, with searches for lower electronic states, 2 runs (1 to 47 atoms): 35 to 39 s each on one H200.", "r²SCAN+rVV10 relaxation of the solid metal in our DFT code (1 atoms): 25 s on 8 vCPUs (AMD EPYC)."]}